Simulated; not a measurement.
{"material": "PdCu on 3C-SiC(001)", "family": "contacts to silicon carbide", "design": {"semiconductor": "3C-SiC", "face": "(001)", "contact": "PdCu"}, "name": "PdCu on 3C-SiC(001)", "semiconductor": "3C-SiC", "semiconductor_face": "(001)", "contact": "PdCu", "contact_structure": "relaxed from COD 9008813", "contact_space_group": "Pm-3m", "spin": "none, so any magnetic order is left out", "terminating_element": null, "segregated_element": null, "method": "Periodic cells of alternating semiconductor and contact, each with two interfaces and its own orientation of the contact, which takes the strain. The learned potential PET-MAD chose each cell's endings and arrangement. Our DFT code then relaxed all but the semiconductor's middle in r²SCAN (PAW, 480 eV). A barrier joins r²SCAN's Fermi level to the bulk's HSE06 band edges through the electrostatic potential in that middle, with spin–orbit coupling in the valence edge. It and the interface energy are means of the cell's two interfaces. The interface energy is against the bulk semiconductor and the strained contact, whose strain energy is the learned potential's, at the chemical potentials given, which are in the middle of any range that is left free, and against the pure element for any added atoms. That with no reservoir has each cell at the potentials that favour it least, of those that the two crystals allow. A relaxation has settled once its forces are under 0.12 eV/Å and the next step promises under 0.03 eV, or once they are under 0.35 eV/Å and two steps have gained under 0.03 eV.", "check_against_measurements": {"summary": "This method failed its comparison with measurements on such contacts. Against 8 published barriers of cleanly laid or reacted contacts on bare 6H-SiC, it was 0.39 eV off (root mean square), and 0.18 eV too high on average. Seven more, on oxygen-covered 3C-SiC, were 0.71 eV too low. Over all 15, the difference between two contacts was 0.51 eV off, which is worse than the 0.41 eV of predicting none, and had the right sign in only 12 of 23 pairs that differ by 0.2 eV or more. Most compounds, and interface energies, are unchecked. The calculated gaps are 0.11 to 0.14 eV under the measured ones in Hara's thesis (Kyoto University). So these values are this method's, and aren't known to be a real contact's.", "properties": {}}, "notes": ["every interface is clean and at 0 K; the search lets the outer 3 to 4 Å of each crystal mix, which for a reactive metal can take up most or all of the contact, as that may be only 11 Å thick", "the search is short and can miss the lowest arrangement, and the barriers have no image lowering or band bending", "the k-mesh is shifted to leave out the zone's centre, so states at a band's very edge aren't sampled; a negative barrier means that the Fermi level lies in the band, and its size is rough", "VASP supplied the band edges' small steps from the k-mesh to the true extrema, and the spin–orbit shift"], "caution": "Some of these results are doubtful; see the notes after them.", "electron_barrier_eV": 0.85, "hole_barrier_eV": 1.37, "hse06_band_gap_eV": 2.22, "interface_energy_J_per_m2": 0.39, "interface_energy_with_no_reservoir_J_per_m2": 0.86, "values_are": "means over the cells", "cells_without_a_result": 0, "barrier_standard_error_eV": 0.19, "barrier_standard_error_is": "from the 0.27 eV by which such a contact's cells usually scatter", "chemical_potentials_against_the_elements_eV": {"Si": -0.36, "C": -0.36, "Pd": -0.13, "Cu": -0.13}, "cells": [{"contact_face": "(100)", "contact_strains_percent": [3.3, 3.3], "area_angstrom2": 37.9, "formula": "C36Cu16Pd20Si40", "electron_barrier_eV": 0.9, "hole_barrier_eV": 1.32, "interface_energy_J_per_m2": 0.29, "k_mesh": [4, 4, 1], "largest_force_eV_per_angstrom": 0.02, "relaxation_settled": true, "thickest_mixed_layer_angstrom": 0.0, "contact_atoms": 36, "contact_atoms_over_3.6_angstrom_from_the_semiconductors": 28, "structure_from_the_learned_potential": {"lattice_angstrom": [[6.157, 0.0, 0.0], [0.0, 6.157, 0.0], [3.076, -0.016, 34.683]], "species": ["Pd", "Pd", "Pd", "Pd", "Cu", "Cu", "Cu", "Cu", "Pd", "Pd", "Pd", "Pd", "Si", "Si", "Si", "Si", "C", "C", "C", "C", "Si", "Si", "Si", "Si", "C", "C", "C", "C", "Si", "Si", "Si", "Si", "C", "C", "C", "C", "Si", "Si", "Si", "Si", "C", "C", "C", "C", "Si", "Si", "Si", "Si", "C", "C", "C", "C", "Si", "Si", "Si", "Si", "C", "C", "C", "C", "Si", "Si", "Si", "Si", "C", "C", "C", "C", "Si", "Si", "Si", "Si", "C", "C", "C", "C", "Si", "Si", "Si", "Si", "C", "C", "C", "C", "Si", "Si", "Si", "Si", "Pd", "Pd", "Pd", "Pd", "Cu", "Cu", "Cu", "Cu", "Pd", "Pd", "Pd", "Pd", "Cu", "Cu", "Cu", "Cu", "Pd", "Pd", "Pd", "Pd", "Cu", "Cu", "Cu", "Cu"], "cartesian_positions_angstrom": [[3.079, 4.625, -15.036], [3.08, 1.545, -15.036], [0.001, 4.624, -15.036], [0.001, 1.546, -15.036], [4.619, 3.086, -13.646], [1.541, 3.085, -13.646], [4.62, 6.164, -13.645], [1.54, 6.164, -13.645], [0.001, 1.547, -12.138], [3.079, 1.546, -12.138], [3.079, 4.625, -12.138], [0.001, 4.624, -12.138], [1.54, 4.624, -10.372], [1.54, 1.545, -10.373], [4.618, 1.545, -10.373], [4.618, 4.623, -10.373], [1.538, 3.083, -9.261], [1.538, 6.162, -9.26], [4.618, 3.083, -9.261], [4.617, 6.162, -9.261], [-0.001, 0.004, -8.172], [3.078, 3.083, -8.174], [3.079, 6.161, -8.173], [-0.001, 3.083, -8.172], [0.0, 1.543, -7.083], [3.077, 1.544, -7.085], [0.0, 4.622, -7.082], [3.077, 4.621, -7.084], [4.617, 1.541, -5.992], [1.54, 1.542, -5.991], [4.617, 4.62, -5.991], [1.54, 4.62, -5.99], [1.539, 0.002, -4.9], [1.539, 3.08, -4.9], [4.618, 0.002, -4.901], [4.618, 3.08, -4.901], [3.079, 3.079, -3.81], [3.079, 0.0, -3.81], [6.157, 3.079, -3.81], [6.157, 0.0, -3.81], [3.079, 4.618, -2.721], [3.079, 1.539, -2.721], [6.157, 4.618, -2.721], [6.157, 1.539, -2.721], [4.618, 1.539, -1.633], [4.618, 4.618, -1.633], [1.539, 1.539, -1.633], [1.539, 4.618, -1.633], [4.618, 3.079, -0.544], [4.618, 0.0, -0.544], [1.539, 3.079, -0.544], [1.539, 0.0, -0.544], [0.0, 0.0, 0.544], [0.0, 3.079, 0.544], [3.079, 0.0, 0.544], [3.079, 3.079, 0.544], [0.0, 1.539, 1.633], [0.0, 4.618, 1.633], [3.079, 1.539, 1.633], [3.079, 4.618, 1.633], [1.539, 4.618, 2.721], [1.539, 1.539, 2.721], [4.618, 4.618, 2.721], [4.618, 1.539, 2.721], [1.539, 0.0, 3.81], [1.539, 3.079, 3.81], [4.618, 0.0, 3.81], [4.618, 3.079, 3.81], [3.079, 3.077, 4.901], [3.079, -0.002, 4.901], [6.157, 3.077, 4.902], [6.157, -0.002, 4.902], [3.079, 1.537, 5.993], [3.078, 4.616, 5.993], [6.158, 4.616, 5.994], [6.157, 1.537, 5.994], [4.618, 4.614, 7.082], [1.54, 1.535, 7.083], [4.618, 1.536, 7.084], [1.54, 4.614, 7.084], [4.619, -0.004, 8.172], [1.54, 6.154, 8.173], [4.619, 3.075, 8.172], [1.54, 3.074, 8.172], [3.08, 3.072, 9.285], [3.08, 6.151, 9.285], [6.159, 3.072, 9.285], [6.158, 6.151, 9.285], [3.076, 1.531, 11.048], [3.076, 4.61, 11.048], [6.155, 1.531, 11.048], [6.154, 4.61, 11.048], [4.616, 6.151, 12.554], [4.615, 3.071, 12.555], [1.537, 6.15, 12.555], [1.537, 3.072, 12.555], [3.076, 4.61, 13.946], [3.075, 1.531, 13.946], [6.154, 1.532, 13.946], [6.153, 4.61, 13.946], [1.536, 3.072, 15.375], [1.536, 6.15, 15.375], [4.614, 3.071, 15.375], [4.614, 6.15, 15.376], [6.154, 1.531, 16.796], [6.154, 4.61, 16.796], [3.075, 1.532, 16.796], [3.075, 4.609, 16.796], [1.536, 3.07, 18.219], [1.537, 6.149, 18.218], [4.615, 3.07, 18.219], [4.615, 6.149, 18.218]]}, "structure_relaxed_in_r2scan": {"lattice_angstrom": [[6.157, 0.0, 0.0], [0.0, 6.157, 0.0], [3.075, -0.012, 34.644]], "species": ["Pd", "Pd", "Pd", "Pd", "Cu", "Cu", "Cu", "Cu", "Pd", "Pd", "Pd", "Pd", "Si", "Si", "Si", "Si", "C", "C", "C", "C", "Si", "Si", "Si", "Si", "C", "C", "C", "C", "Si", "Si", "Si", "Si", "C", "C", "C", "C", "Si", "Si", "Si", "Si", "C", "C", "C", "C", "Si", "Si", "Si", "Si", "C", "C", "C", "C", "Si", "Si", "Si", "Si", "C", "C", "C", "C", "Si", "Si", "Si", "Si", "C", "C", "C", "C", "Si", "Si", "Si", "Si", "C", "C", "C", "C", "Si", "Si", "Si", "Si", "C", "C", "C", "C", "Si", "Si", "Si", "Si", "Pd", "Pd", "Pd", "Pd", "Cu", "Cu", "Cu", "Cu", "Pd", "Pd", "Pd", "Pd", "Cu", "Cu", "Cu", "Cu", "Pd", "Pd", "Pd", "Pd", "Cu", "Cu", "Cu", "Cu"], "cartesian_positions_angstrom": [[3.079, 4.624, -15.026], [3.079, 1.544, -15.026], [0.001, 4.623, -15.026], [0.001, 1.545, -15.026], [4.618, 3.084, -13.649], [1.54, 3.084, -13.649], [4.619, 6.162, -13.649], [1.54, 6.163, -13.649], [0.001, 1.545, -12.152], [3.079, 1.544, -12.152], [3.079, 4.623, -12.152], [0.001, 4.622, -12.152], [1.54, 4.62, -10.376], [1.54, 1.541, -10.376], [4.618, 1.542, -10.376], [4.618, 4.62, -10.376], [1.539, 3.081, -9.267], [1.54, 6.159, -9.267], [4.618, 3.081, -9.267], [4.618, 6.159, -9.267], [0.0, 0.002, -8.177], [3.078, 3.08, -8.177], [3.078, 6.159, -8.176], [0.0, 3.08, -8.177], [-0.0, 1.541, -7.086], [3.079, 1.541, -7.086], [-0.0, 4.62, -7.086], [3.079, 4.619, -7.086], [4.618, 1.54, -5.994], [1.539, 1.54, -5.994], [4.618, 4.619, -5.994], [1.539, 4.619, -5.994], [1.54, 0.001, -4.902], [1.54, 3.08, -4.902], [4.618, 0.001, -4.901], [4.618, 3.08, -4.902], [3.079, 3.079, -3.81], [3.079, 0.0, -3.81], [6.157, 3.079, -3.81], [6.157, 0.0, -3.81], [3.079, 4.618, -2.721], [3.079, 1.539, -2.721], [6.157, 4.618, -2.721], [6.157, 1.539, -2.721], [4.618, 1.539, -1.633], [4.618, 4.618, -1.633], [1.539, 1.539, -1.633], [1.539, 4.618, -1.633], [4.618, 3.079, -0.544], [4.618, 0.0, -0.544], [1.539, 3.079, -0.544], [1.539, 0.0, -0.544], [0.0, 0.0, 0.544], [0.0, 3.079, 0.544], [3.079, 0.0, 0.544], [3.079, 3.079, 0.544], [0.0, 1.539, 1.633], [0.0, 4.618, 1.633], [3.079, 1.539, 1.633], [3.079, 4.618, 1.633], [1.539, 4.618, 2.721], [1.539, 1.539, 2.721], [4.618, 4.618, 2.721], [4.618, 1.539, 2.721], [1.539, 0.0, 3.81], [1.539, 3.079, 3.81], [4.618, 0.0, 3.81], [4.618, 3.079, 3.81], [3.078, 3.078, 4.903], [3.078, -0.001, 4.903], [6.157, 3.078, 4.903], [6.157, -0.001, 4.903], [3.079, 1.538, 5.994], [3.078, 4.617, 5.994], [6.158, 4.617, 5.995], [6.157, 1.538, 5.995], [4.618, 4.616, 7.086], [1.54, 1.538, 7.086], [4.618, 1.537, 7.086], [1.54, 4.616, 7.086], [4.618, -0.002, 8.176], [1.539, 6.155, 8.176], [4.618, 3.077, 8.176], [1.539, 3.076, 8.177], [3.078, 3.076, 9.286], [3.078, 6.154, 9.286], [6.157, 3.076, 9.286], [6.157, 6.154, 9.286], [3.076, 1.536, 11.063], [3.077, 4.614, 11.063], [6.156, 1.536, 11.063], [6.155, 4.614, 11.063], [4.615, 6.153, 12.562], [4.615, 3.073, 12.563], [1.537, 6.152, 12.563], [1.537, 3.074, 12.563], [3.076, 4.612, 13.941], [3.076, 1.534, 13.941], [6.154, 1.534, 13.941], [6.154, 4.612, 13.941], [1.536, 3.073, 15.351], [1.536, 6.151, 15.351], [4.615, 3.072, 15.351], [4.615, 6.151, 15.351], [6.154, 1.533, 16.781], [6.154, 4.612, 16.781], [3.075, 1.533, 16.781], [3.076, 4.611, 16.781], [1.536, 3.072, 18.211], [1.536, 6.15, 18.21], [4.615, 3.072, 18.21], [4.615, 6.151, 18.21]]}}, {"contact_face": "(100)", "contact_strains_percent": [3.3, 3.3], "area_angstrom2": 47.4, "formula": "C45Cu20Pd25Si52", "electron_barrier_eV": 0.8, "hole_barrier_eV": 1.42, "interface_energy_J_per_m2": 0.49, "k_mesh": [4, 4, 1], "largest_force_eV_per_angstrom": 0.057, "relaxation_settled": true, "thickest_mixed_layer_angstrom": 2.3, "contact_atoms": 45, "contact_atoms_over_3.6_angstrom_from_the_semiconductors": 15, "structure_from_the_learned_potential": {"lattice_angstrom": [[3.079, 6.157, 0.0], [-6.157, 3.079, 0.0], [-2.649, -0.32, 35.295]], "species": ["Pd", "Pd", "Pd", "Pd", "Pd", "Si", "Cu", "Cu", "Cu", "Cu", "Cu", "Pd", "Pd", "Pd", "Pd", "Pd", "Si", "Si", "Si", "Si", "Si", "C", "C", "C", "C", "C", "Si", "Si", "Si", "Si", "Si", "C", "C", "C", "C", "C", "Si", "Si", "Si", "Si", "Si", "C", "C", "C", "C", "C", "Si", "Si", "Si", "Si", "Si", "C", "C", "C", "C", "C", "Si", "Si", "Si", "Si", "Si", "C", "C", "C", "C", "C", "Si", "Si", "Si", "Si", "Si", "C", "C", "C", "C", "C", "Si", "Si", "Si", "Si", "Si", "C", "C", "C", "C", "C", "Si", "Si", "Si", "Si", "Si", "C", "C", "C", "C", "C", "Si", "Si", "Si", "Si", "Si", "C", "C", "C", "C", "C", "Si", "Si", "Si", "Si", "Si", "Pd", "Pd", "Pd", "Pd", "Pd", "Cu", "Cu", "Cu", "Cu", "Si", "Cu", "Pd", "Pd", "Pd", "Pd", "Pd", "Cu", "Cu", "Cu", "Cu", "Cu", "Pd", "Pd", "Pd", "Pd", "Pd", "Cu", "Cu", "Cu", "Cu", "Cu"], "cartesian_positions_angstrom": [[0.714, 6.298, -15.507], [-4.026, 2.686, -15.435], [-1.815, 4.623, -15.35], [0.095, 1.569, -15.209], [-3.372, 7.274, -15.101], [-3.944, 5.083, -14.332], [0.426, 3.931, -14.248], [-1.885, 2.513, -14.001], [-1.213, 6.583, -13.883], [1.797, 6.199, -13.284], [-4.958, 3.008, -13.159], [-2.985, 4.43, -12.201], [-3.213, 7.222, -12.188], [0.087, 2.033, -12.177], [0.014, 7.719, -12.012], [-0.094, 4.896, -12.024], [-4.582, 4.635, -10.407], [-1.634, 7.667, -10.398], [-1.447, 1.58, -10.381], [1.543, 4.612, -10.374], [-1.585, 4.618, -10.297], [-4.638, 3.076, -9.304], [1.564, 6.173, -9.288], [-4.615, 6.158, -9.257], [-1.554, 6.168, -9.234], [-1.53, 3.075, -9.226], [0.01, 6.17, -8.185], [-3.094, 3.072, -8.185], [-6.152, 3.085, -8.179], [0.011, 3.081, -8.158], [-3.088, 6.163, -8.156], [0.006, 4.629, -7.087], [-0.003, 7.699, -7.088], [-3.088, 4.613, -7.087], [-3.08, 7.706, -7.08], [0.004, 1.538, -7.08], [-1.54, 4.618, -5.997], [-1.54, 1.541, -5.994], [-1.54, 7.697, -5.99], [1.54, 4.625, -5.988], [-4.618, 4.616, -5.986], [-4.617, 3.078, -4.899], [1.539, 3.082, -4.901], [1.538, 6.162, -4.899], [-1.539, 3.08, -4.904], [-1.54, 6.157, -4.904], [0.0, 6.157, -3.81], [-3.079, 3.079, -3.81], [-3.079, 6.157, -3.81], [0.0, 0.0, -3.81], [0.0, 3.079, -3.81], [-3.079, 1.539, -2.721], [-3.079, 4.618, -2.721], [-3.079, 7.696, -2.721], [0.0, 1.539, -2.721], [0.0, 4.618, -2.721], [1.539, 4.618, -1.633], [-1.539, 1.539, -1.633], [-1.539, 4.618, -1.633], [-1.539, 7.696, -1.633], [-4.618, 4.618, -1.633], [1.539, 6.157, -0.544], [-1.539, 3.079, -0.544], [-1.539, 6.157, -0.544], [-4.618, 3.079, -0.544], [1.539, 3.079, -0.544], [-3.079, 6.157, 0.544], [0.0, 0.0, 0.544], [0.0, 3.079, 0.544], [0.0, 6.157, 0.544], [-3.079, 3.079, 0.544], [-3.079, 7.696, 1.633], [0.0, 1.539, 1.633], [0.0, 4.618, 1.633], [-3.079, 1.539, 1.633], [-3.079, 4.618, 1.633], [-1.539, 4.618, 2.721], [-1.539, 7.696, 2.721], [-4.618, 4.618, 2.721], [1.539, 4.618, 2.721], [-1.539, 1.539, 2.721], [-1.539, 6.157, 3.81], [-4.618, 3.079, 3.81], [1.539, 3.079, 3.81], [1.539, 6.157, 3.81], [-1.539, 3.079, 3.81], [-0.002, 3.078, 4.902], [-0.001, 6.154, 4.892], [-3.078, 3.079, 4.899], [-3.078, 6.158, 4.896], [0.004, -0.004, 4.899], [-0.007, 7.688, 5.981], [-3.074, 4.624, 5.993], [-0.009, 4.624, 5.993], [-3.073, 7.693, 5.994], [0.004, 1.532, 5.998], [-1.552, 1.529, 7.063], [1.535, 4.622, 7.067], [-4.604, 4.614, 7.082], [-1.53, 7.67, 7.088], [-1.544, 4.643, 7.096], [-1.547, 3.076, 8.127], [-4.603, 6.17, 8.154], [-4.596, 3.05, 8.161], [1.511, 6.154, 8.163], [-1.538, 6.168, 8.24], [3.072, 6.138, 9.195], [-0.005, 3.08, 9.191], [-3.05, 3.032, 9.262], [-3.107, 6.23, 9.362], [0.014, 6.11, 9.404], [0.342, 1.527, 10.854], [-3.143, 4.512, 11.052], [-3.636, 8.005, 11.067], [-2.502, 1.64, 11.09], [-0.286, 4.302, 11.117], [-1.596, 6.518, 11.496], [-4.63, 2.62, 12.393], [-4.332, 6.19, 12.631], [0.539, 5.847, 12.886], [-2.122, 3.795, 13.092], [-0.507, 1.328, 13.102], [-1.87, 6.001, 14.035], [2.62, 5.196, 14.092], [-2.731, 1.826, 14.179], [-0.066, 3.618, 14.179], [-4.3, 4.252, 14.24], [-3.992, 6.36, 15.677], [0.373, 5.731, 15.571], [-1.61, 8.19, 15.715], [-0.401, 1.35, 15.585], [-2.208, 3.895, 15.701], [2.479, 5.46, 17.075], [-2.504, 1.682, 17.035], [-4.384, 4.213, 17.098], [-0.038, 3.533, 16.989], [-1.854, 6.012, 17.036], [-4.086, 6.4, 18.444], [0.291, 5.623, 18.34], [-1.458, 8.197, 18.502], [-0.423, 1.55, 18.5], [-2.172, 3.751, 18.512]]}, "structure_relaxed_in_r2scan": {"lattice_angstrom": [[3.079, 6.157, 0.0], [-6.157, 3.079, 0.0], [-2.631, -0.319, 35.252]], "species": ["Pd", "Pd", "Pd", "Pd", "Pd", "Si", "Cu", "Cu", "Cu", "Cu", "Cu", "Pd", "Pd", "Pd", "Pd", "Pd", "Si", "Si", "Si", "Si", "Si", "C", "C", "C", "C", "C", "Si", "Si", "Si", "Si", "Si", "C", "C", "C", "C", "C", "Si", "Si", "Si", "Si", "Si", "C", "C", "C", "C", "C", "Si", "Si", "Si", "Si", "Si", "C", "C", "C", "C", "C", "Si", "Si", "Si", "Si", "Si", "C", "C", "C", "C", "C", "Si", "Si", "Si", "Si", "Si", "C", "C", "C", "C", "C", "Si", "Si", "Si", "Si", "Si", "C", "C", "C", "C", "C", "Si", "Si", "Si", "Si", "Si", "C", "C", "C", "C", "C", "Si", "Si", "Si", "Si", "Si", "C", "C", "C", "C", "C", "Si", "Si", "Si", "Si", "Si", "Pd", "Pd", "Pd", "Pd", "Pd", "Cu", "Cu", "Cu", "Cu", "Si", "Cu", "Pd", "Pd", "Pd", "Pd", "Pd", "Cu", "Cu", "Cu", "Cu", "Cu", "Pd", "Pd", "Pd", "Pd", "Pd", "Cu", "Cu", "Cu", "Cu", "Cu"], "cartesian_positions_angstrom": [[0.726, 6.29, -15.462], [-4.081, 2.698, -15.394], [-1.829, 4.634, -15.314], [0.088, 1.626, -15.222], [-3.409, 7.207, -15.127], [-3.97, 5.051, -14.297], [0.417, 3.948, -14.228], [-1.929, 2.477, -14.029], [-1.226, 6.634, -13.891], [1.827, 6.204, -13.276], [-4.964, 2.986, -13.082], [-2.986, 4.397, -12.224], [-3.24, 7.205, -12.205], [0.088, 2.045, -12.209], [0.046, 7.7, -12.007], [-0.092, 4.933, -12.03], [-4.589, 4.632, -10.396], [-1.642, 7.67, -10.397], [-1.421, 1.569, -10.361], [1.545, 4.614, -10.359], [-1.584, 4.613, -10.299], [-4.634, 3.073, -9.296], [1.568, 6.169, -9.273], [-4.612, 6.158, -9.245], [-1.557, 6.164, -9.236], [-1.526, 3.075, -9.226], [0.007, 6.169, -8.187], [-3.09, 3.066, -8.184], [-6.148, 3.082, -8.168], [0.013, 3.081, -8.154], [-3.086, 6.161, -8.149], [0.009, 4.63, -7.083], [-0.001, 7.696, -7.083], [-3.085, 4.609, -7.082], [-3.076, 7.704, -7.071], [0.005, 1.538, -7.072], [-1.538, 4.618, -5.997], [-1.539, 1.541, -5.992], [-1.537, 7.695, -5.989], [1.541, 4.624, -5.987], [-4.616, 4.616, -5.985], [-4.616, 3.077, -4.896], [1.54, 3.08, -4.899], [1.539, 6.161, -4.897], [-1.538, 3.08, -4.902], [-1.54, 6.156, -4.901], [0.0, 6.157, -3.81], [-3.079, 3.079, -3.81], [-3.079, 6.157, -3.81], [0.0, 0.0, -3.81], [0.0, 3.079, -3.81], [-3.079, 1.539, -2.721], [-3.079, 4.618, -2.721], [-3.079, 7.696, -2.721], [0.0, 1.539, -2.721], [0.0, 4.618, -2.721], [1.539, 4.618, -1.633], [-1.539, 1.539, -1.633], [-1.539, 4.618, -1.633], [-1.539, 7.696, -1.633], [-4.618, 4.618, -1.633], [1.539, 6.157, -0.544], [-1.539, 3.079, -0.544], [-1.539, 6.157, -0.544], [-4.618, 3.079, -0.544], [1.539, 3.079, -0.544], [-3.079, 6.157, 0.544], [0.0, 0.0, 0.544], [0.0, 3.079, 0.544], [0.0, 6.157, 0.544], [-3.079, 3.079, 0.544], [-3.079, 7.696, 1.633], [0.0, 1.539, 1.633], [0.0, 4.618, 1.633], [-3.079, 1.539, 1.633], [-3.079, 4.618, 1.633], [-1.539, 4.618, 2.721], [-1.539, 7.696, 2.721], [-4.618, 4.618, 2.721], [1.539, 4.618, 2.721], [-1.539, 1.539, 2.721], [-1.539, 6.157, 3.81], [-4.618, 3.079, 3.81], [1.539, 3.079, 3.81], [1.539, 6.157, 3.81], [-1.539, 3.079, 3.81], [-0.002, 3.079, 4.905], [-0.001, 6.155, 4.894], [-3.078, 3.08, 4.901], [-3.079, 6.158, 4.898], [0.005, -0.002, 4.9], [-0.005, 7.69, 5.979], [-3.075, 4.624, 5.992], [-0.008, 4.625, 5.99], [-3.073, 7.694, 5.988], [0.005, 1.533, 5.995], [-1.551, 1.529, 7.062], [1.538, 4.623, 7.065], [-4.605, 4.618, 7.083], [-1.532, 7.674, 7.084], [-1.545, 4.64, 7.095], [-1.547, 3.076, 8.126], [-4.604, 6.172, 8.153], [-4.6, 3.054, 8.158], [1.516, 6.152, 8.157], [-1.538, 6.17, 8.232], [3.073, 6.156, 9.202], [-0.006, 3.088, 9.191], [-3.056, 3.029, 9.251], [-3.102, 6.221, 9.348], [0.016, 6.116, 9.385], [0.318, 1.55, 10.884], [-3.168, 4.492, 11.063], [-3.645, 8.004, 11.07], [-2.535, 1.634, 11.099], [-0.288, 4.303, 11.139], [-1.62, 6.504, 11.51], [-4.64, 2.615, 12.381], [-4.248, 6.191, 12.673], [0.525, 5.843, 12.891], [-2.134, 3.865, 13.096], [-0.503, 1.267, 13.12], [-1.848, 6.025, 14.074], [2.6, 5.175, 14.125], [-2.706, 1.859, 14.149], [-0.066, 3.609, 14.147], [-4.313, 4.225, 14.247], [-4.008, 6.324, 15.672], [0.354, 5.743, 15.552], [-1.589, 8.194, 15.71], [-0.395, 1.371, 15.589], [-2.209, 3.899, 15.706], [2.458, 5.454, 17.04], [-2.503, 1.693, 17.034], [-4.379, 4.203, 17.096], [-0.038, 3.542, 16.991], [-1.848, 6.018, 17.015], [-4.05, 6.401, 18.431], [0.294, 5.635, 18.338], [-1.506, 8.191, 18.483], [-0.408, 1.52, 18.46], [-2.178, 3.771, 18.49]]}}], "notes_on_the_results": {"notes": ["in 1 of its 2 cells the two crystals have mixed, so the interface isn't abrupt: the barrier there is that of the mixed layer found, and not of the contact's own crystal and face, and the interface energy includes the heat of that reaction, as far as this thin cell and short search let it go", "the search could add or remove atoms at the chemical potentials given, as if from a reservoir, and the interface energy includes what that gained; had the two crystals been their only source, with pure elements left over, the same cells would give 0.86 J/m², or less if those elements reacted in turn"]}, "run_times": ["structure search with the learned potential PET-MAD, 2 runs (112 to 142 atoms): 519 to 594 s each on 16 vCPUs (Intel Xeon).", "r²SCAN relaxation in our DFT code, 2 runs (112 to 142 atoms): 56 to 87 s each on 16 vCPUs (AMD EPYC).", "r²SCAN single point in our DFT code (112 atoms): 186 s on 16 vCPUs (AMD EPYC).", "r²SCAN single point in our DFT code (142 atoms): 233 s on 16 vCPUs (Intel Xeon)."]}